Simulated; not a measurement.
{"formula": "NbCoPt2", "space_group": "Pmmn", "property": "Bader charges", "method": {"name": "r²SCAN, with Bader's analysis of the density", "program": "our DFT code", "known_error": "In our tests on over 100 crystals, our DFT code's and VASP's mean charges of an element differed by 0.01 e in the median, and by about 0.3 e at most, in perchlorates, where our DFT code's match a calculation with all the electrons."}, "notes": ["A Bader charge is not an oxidation state: in a salt it's usually smaller, and in an alloy it also counts how the atoms share the space.", "Our own script averages the atoms' charges, and gives any maximum of the density on a bond between two like atoms of a non-metal or metalloid to those atoms.", "Electrons between the atoms, as in an electride, count as an atom's unless the density has a maximum there.", "The values leave out spin–orbit coupling.", "The remaining notes are on the crystal's structure and ground state.", "r²SCAN can give a metal moments that are too large, or that the real one lacks, and can choose the wrong order."], "structure": {"origin_choice": 2, "cell": {"a": 4.455, "b": 5.462, "c": 4.838}, "sites": [["Nb", "2a", 0.25, 0.25, 0.1543], ["Co", "2b", 0.25, 0.75, 0.1766], ["Pt", "4e", 0.25, 0.0018, 0.6749]], "relaxed_in": "r²SCAN", "starting_structure": "a calculated one from the Alexandria database"}, "values": {"mean_charges_e": {"Nb": 1.59, "Co": 0.24, "Pt": -0.91}, "mean_basin_volumes_Å3": {"Nb": 11.9, "Co": 11.0, "Pt": 18.0}}, "ground_state": {"method": "r²SCAN", "program": "our DFT code", "energy_above_hull_meV_per_atom": 0, "magnetic_order": "antiferromagnetic"}, "run_times": {"this_property": ["Our DFT code, r²SCAN single point with Bader charges (16 atoms, 392 k-points, spin-polarised): 49 s on 16 vCPUs (AMD EPYC)."]}}